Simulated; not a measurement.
{"formula": "CePdSn", "space_group": "Pnma", "property": "altermagnetism and spin splitting", "method": {"name": "r²SCAN", "program": "dft", "known_error": "Its classing of a given order agreed with a second analysis for all 137 antiferromagnets in our tests, so it is as sure as the calculated order and structure."}, "notes": ["The values leave out spin–orbit coupling.", "The remaining notes are on the crystal's structure and ground state.", "r²SCAN leaves the 4f electron of trivalent Ce at the Fermi level, which can make an insulator a metal. A partly filled 4f shell has several states in r²SCAN, and a calculation can end in one that is up to 0.1 eV per atom above the lowest.", "r²SCAN can give a metal moments that are too large, or that the real one lacks, and can choose the wrong order."], "values": {"is_altermagnet": false, "largest_spin_moment_within_a_sphere_μB": 0.97, "best_other_order_less_best_altermagnet_meV_per_magnetic_atom": -6.0}, "structure": {"cell": {"a": 7.559, "b": 4.736, "c": 7.964}, "sites": [["Ce", "4c", -0.0135, 0.25, 0.204], ["Pd", "4c", 0.2037, 0.25, 0.5831], ["Sn", "4c", 0.3129, 0.25, 0.9123]], "relaxed_in": "r²SCAN", "starting_structure": "a measured one from the Crystallography Open Database"}, "ground_state": {"method": "r²SCAN", "program": "dft", "energy_above_hull_meV_per_atom": 0, "magnetic_order": "antiferromagnetic"}, "notes_on_the_results": {"notes": ["In the calculated order, spins are parallel out to 3.85 Å, and opposed in half of the Ce–Ce pairs at 4.03 Å and in all at 4.74 Å. The real crystal's pattern can be another.", "It isn't an altermagnet, since a translation takes one spin's atoms to the other's, which makes the two spins' bands the same at every k-point. Of the orders that were searched, the best altermagnet lies 6 meV per Ce higher. That compares the best order of each sort on the structure and k-points of the search's rougher runs, and so leaves out what each gains by relaxing."]}}